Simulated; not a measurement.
{"formula": "LaMgCo", "space_group": "P-1", "property": "magnetic ground state among collinear orders", "method": {"name": "r²SCAN", "program": "dft", "known_error": "On metals of V to Ni other than oxides and halides in our tests, it told rightly whether a magnet has a net moment or is an antiferromagnet in 82 of 96, made strong magnets' net moments 14% too large on average, and gave moments to 13 of 22 that have no magnetic order. Its competing phases and elements may have used any of our builds. Put on one zero, their energies agreed within 0.13 meV per atom in nine of ten, but about one magnetic run in fifty ended in another state."}, "notes": ["The moments are spins alone, and a site's is that within a sphere whose radius is about 0.4 of its atom's shortest bond.", "The polarisation is averaged over about 0.1 eV.", "Moments that are too large can reverse the polarisation's sign, as they do in iron.", "r²SCAN puts the magnetic metals Cr, Fe and Co too low in energy beside many of their compounds, so one that has been made can seem unstable, most of all where that element is among its competing phases.", "In our tests r²SCAN made most magnetic metals' net moments too large, a few by over half. A weak moment can be several times too large, and even a large one may not be real."], "caution": "Some of these results are doubtful; see the notes after them.", "values": {"magnetic_order": "ferromagnetic", "kind_of_order_is_decided_in_this_method": true, "net_moment_μB_per_formula_unit": 1.05, "magnetisation_T": 0.18, "site_moments_μB": {"La": -0.03, "Co": 1.1}, "spin_polarisation_at_fermi_level_percent": 6, "list_of_orders_from_another_structure_or_filling": [{"order": "parallel spins", "energy_meV_per_magnetic_atom": 0}, {"order": "spins opposed in none of the Co–Co pairs at 2.71 Å, all at 5.01 Å and none at 5.21 Å", "energy_meV_per_magnetic_atom": 17.7}, {"order": "spins opposed in none of the Co–Co pairs at 2.71 Å, all at 5.01 Å and all at 5.21 Å", "energy_meV_per_magnetic_atom": 19.0}, {"order": "spins opposed in none of the Co–Co pairs at 2.71 Å, none at 5.01 Å and all at 5.21 Å", "energy_meV_per_magnetic_atom": 27}, {"order": "spins opposed in all of the Co–Co pairs at 2.71 Å, all at 5.01 Å and none at 5.21 Å", "energy_meV_per_magnetic_atom": 58}]}, "structure": {"cell": {"a": 4.795, "b": 5.136, "c": 5.687, "alpha": 79.5, "beta": 87.89, "gamma": 88.73}, "sites": [["La", "2i", 0.2497, 0.0865, 0.2004], ["Mg", "2i", 0.2418, 0.4758, 0.6532], ["Co", "2i", 0.2769, 0.5706, 0.1022]], "relaxed_in": "r²SCAN", "starting_structure": "a calculated one from the Alexandria database"}, "ground_state": {"method": "r²SCAN", "program": "dft", "energy_above_hull_meV_per_atom": 140}, "notes_on_the_results": {"notes": ["By their coarse meshes of k-points, the list's energies can be several meV off.", "The runs in the list of orders had another structure, spin state or filling of the orbitals than the ground state, so their energies don't measure the coupling of its spins.", "The crystal's relaxation began in space group P2_1/m with 6 atoms in the primitive cell, and didn't keep that symmetry.", "Another structure of this formula, one from Alexandria in space group Cmcm, lies 63 meV per atom below the crystal.", "This is the lowest state found from 14 collinear starts. The list's distances and energies, per Co, are from rougher runs with fewer k-points, on the structure to which parallel spins first relaxed. With the two compared states relaxed and with the full k-points, the best other state (spins opposed in half of the pairs at 2.71 Å, half at 5.01 Å and half at 5.21 Å) lies 26 meV per Co higher. The list leaves out further states, from +28 up.", "Parallel spins gain 29 meV per Co by a distortion that changes the crystal's symmetry, to which an opposed order led, and the comparison allows for that."]}}